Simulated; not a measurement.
{"formula": "Sr2MgSi2O7", "space_group": "P-42_1m", "property": "the band gap as a Kohn–Sham gap plus an explicit derivative discontinuity", "method": {"name": "the GLLB-SC potential, starting from the crystal as relaxed in r²SCAN", "program": "GPAW 26.7.0", "run_in": "GLLB-SC", "in_general": "Kuisma and colleagues' potential (2010) models exact exchange, and jumps when an electron is added. It runs self-consistently on the ground state's structure, in any antiferromagnetic order, without spin–orbit coupling. Against measured gaps (Tran and Blaha's list, 2017), at measured cells, ours err by 0.35 eV without bias for 29 common s–p semiconductors. They average 0.8 eV too high for 19 wide-gap insulators, and 0.9 too low for four copper(I) compounds. GPAW gives the levels and the discontinuity, and our own scripts find the band edges. Any check in JDFTx uses pseudopotentials from an atomic solver of our own, since it can't read GPAW's files."}, "structure": {"cell": {"a": 8.013, "c": 5.163}, "sites": [["Sr", "4e", 0.1653, 0.6653, 0.492], ["Mg", "2a", 0, 0, 0], ["Si", "4e", 0.3613, 0.8613, 0.0561], ["O", "2c", 0, 0.5, 0.8369], ["O", "4e", 0.3601, 0.8601, 0.7454], ["O", "8f", 0.0794, 0.1899, 0.8019]], "relaxed_in": "r²SCAN", "starting_structure": "a measured one from the Crystallography Open Database"}, "values": {"band_gap_in_GLLB-SC_in_eV": 8.55, "excess_of_the_least_direct_gap_over_the_band_gap_in_GLLB-SC_in_eV": 0.19}, "notes_on_the_results": {"notes": ["Band gap in GLLB-SC, by GPAW, on the structure that r²SCAN gave: 8.55 eV, indirect, from Z to Γ. The least direct gap is 8.74 eV, at Γ.", "The Kohn–Sham levels lie 6.05 eV apart, and the derivative discontinuity raises the empty ones by 2.50 eV.", "Band gap in r²SCAN itself, by our DFT code in the ground state: 5.26 eV, indirect, from Z to Γ."]}, "run_times": {"this_calculation": ["GPAW, GLLB-SC ground state and band-edge search (24 atoms, 24 k-points): 12 min on 16 vCPUs (AMD EPYC)."]}}